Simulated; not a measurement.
{"series": "Capture at the levels of Sb_Ga in zinc-blende GaAs", "what_changes": "the charge", "about": "These values are gathered from the members' own records, and the series may have further members that aren't given here. A pair of members is compared in the methods that have both. The methods disagree on it if two put it in opposite orders, each by more than any stated margin, and it's otherwise too close to tell if one is within that margin. Signs are counted likewise. A percentage is null where the mean size is within the margin. Agreement between methods doesn't show that they're right.", "quantities": [{"quantity": "the level above the valence band, in eV", "methods_and_checks": ["DFT, in supercells of 120 to 224 sites, with the screened hybrid HSE06, r²SCAN with 1/ε∞ of exact exchange (DD-r²SCAN), the middle-range hybrid HISS and plain r²SCAN. Each has its own band edges and its own curves, along the line between the two charges' minima. A small v is a vacancy. HSE06's levels passed their lab check, missing 55 measured ones, mostly in Si, Ge and GaN, by 0.13 eV on average (10% of the gap), while HISS's and r²SCAN's failed it. HSE06's differences within a host missed by 0.14 eV, nearly their own mean size, its only three in oxides were about 0.4 eV too shallow, and no gate oxide or silicon nitride was checked."], "members": [{"member": "(+2/+1)", "HSE06": 0.78, "DD-r²SCAN": 0.71, "r²SCAN": 0.49}, {"member": "(+1/0)", "HSE06": 1.11, "DD-r²SCAN": 1.1, "HISS": 1.35, "r²SCAN": 0.86}]}, {"quantity": "the mean of the two charges' relaxation energies, in eV", "methods_and_checks": ["DFT, in supercells of 120 to 224 sites, with the screened hybrid HSE06, r²SCAN with 1/ε∞ of exact exchange (DD-r²SCAN), the middle-range hybrid HISS and plain r²SCAN. Each has its own band edges and its own curves, along the line between the two charges' minima. A small v is a vacancy. These missed their lab check: 20 in HSE06, mostly in GaN, were too large by 0.17 eV on average (53% of their mean), as an offset and not a factor, though changes within a host were good to 28%."], "members": [{"member": "(+2/+1)"}, {"member": "(+1/0)"}]}, {"quantity": "the classical barrier to capturing an electron, in eV, where the level is in the gap and the curves give one under 2.5", "methods_and_checks": ["DFT, in supercells of 120 to 224 sites, with the screened hybrid HSE06, r²SCAN with 1/ε∞ of exact exchange (DD-r²SCAN), the middle-range hybrid HISS and plain r²SCAN. Each has its own band edges and its own curves, along the line between the two charges' minima. A small v is a vacancy. These missed their lab check: half of 16 in HSE06 were 0.12 to 2.3 eV where the measured activation energy is under 0.09, so a high one doesn't show that the real capture is slow."], "members": [{"member": "(+2/+1)", "note": "HSE06's, DD-r²SCAN's and HISS's rest on an extended curve."}, {"member": "(+1/0)", "HSE06": 0.03, "DD-r²SCAN": 0.03, "r²SCAN": 0.0}]}, {"quantity": "the classical barrier to capturing a hole, in eV, where the level is in the gap and the curves give one under 2.5", "methods_and_checks": ["DFT, in supercells of 120 to 224 sites, with the screened hybrid HSE06, r²SCAN with 1/ε∞ of exact exchange (DD-r²SCAN), the middle-range hybrid HISS and plain r²SCAN. Each has its own band edges and its own curves, along the line between the two charges' minima. A small v is a vacancy. These missed their lab check: half of 16 in HSE06 were 0.12 to 2.3 eV where the measured activation energy is under 0.09, so a high one doesn't show that the real capture is slow."], "members": [{"member": "(+2/+1)"}, {"member": "(+1/0)"}]}]}